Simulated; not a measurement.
{"formula": "Ca2Rh3ZnAs4", "space_group": "P-4m2", "property": "plasma frequency and Fermi velocity", "method": {"name": "r²SCAN", "program": "The DFT code and BoltzTraP2 26.3.1", "known_error": "In our tests on 28 metals, its plasma frequencies missed the measured ones by 13% in the median and were mostly too high, most of all in the magnets Fe and FeSn, at 1.7 and 2.6 times the measured."}, "notes": ["BoltzTraP2 interpolated the bands from 288 irreducible k-points. The sums over the Fermi surface are at 300 K, without spin–orbit coupling. The plasma frequency is Drude's, unscreened. All electrons are taken to have one mean free path λ, which isn't calculated. Correlations that make electrons heavier are left out."], "structure": {"cell": {"a": 4.263, "c": 10.082}, "sites": [["Ca", "2g", 0, 0.5, 0.256], ["Rh", "1a", 0, 0, 0], ["Rh", "2g", 0, 0.5, 0.6175], ["Zn", "1b", 0.5, 0.5, 0], ["As", "1c", 0.5, 0.5, 0.5], ["As", "1d", 0, 0, 0.5], ["As", "2g", 0, 0.5, 0.8593]], "relaxed_in": "r²SCAN", "starting_structure": "a calculated one from the Alexandria database"}, "values": {"plasma_frequency_eV": 4.08, "rms_fermi_velocity_1e5_m_per_s": 4.68, "resistivity_times_mean_free_path_1e-16_ohm_m2": 15.2, "lowest_plasma_frequency_eV": 2.41, "highest_plasma_frequency_eV": 4.7, "resistivity_times_mean_free_path_along_best_axis_1e-16_ohm_m2": 11.7, "resistivity_times_mean_free_path_along_worst_axis_1e-16_ohm_m2": 37.0}, "ground_state": {"method": "r²SCAN", "program": "dft", "energy_above_hull_meV_per_atom": 128, "magnetic_order": "none"}, "notes_on_the_results": {"notes": ["The plasma frequency is 4.70 eV in the ab plane and 2.41 along c, with a root mean square of 4.08. On their own k-mesh, these sums have 0.53 states per eV and atom at the Fermi level.", "The resistivity times λ is 11.7 × 10⁻¹⁶ Ω m² in the ab plane and 37.0 along c, with a harmonic mean of 15.2."]}, "run_times": {"this_property": ["r²SCAN single point with band energies (10 atoms, 256 k-points, bands at 50 k-points): 27 s on 4 vCPUs (Intel Xeon).", "r²SCAN single point with band energies, 4 runs (10 atoms, 256 k-points): from 12 s (bands at 126 k-points) to 47 s (bands at 320 k-points) on 16 vCPUs, summing to 1.9 min.", "BoltzTraP2, band interpolation and Boltzmann transport, 3 runs (10 atoms, 7 bands): from 4 s (50 irreducible k-points) to 4 s (288 irreducible k-points) on 4 vCPUs (Intel Xeon), summing to 12 s.", "Together these used 34 vCPU-minutes."]}}